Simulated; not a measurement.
{"material": "amorphous B₃₁Si₂₆Al₂₄Ti₁₉ oxide", "family": "silicate glasses and oxynitrides", "design": {"base": "Si", "second": "B", "second_percent": 31, "third": "Al", "third_percent": 24, "fourth": "Ti", "fourth_percent": 19, "nitrogen": 0}, "nominal_atomic_percent": {"Al": 8.81, "B": 11.38, "O": 63.3, "Si": 9.54, "Ti": 6.97}, "method": "One cell of this glass, which learned potentials quenched from the melt and DFT then relaxed. One cell's values scatter about the glass's. Springs kept the hot anions from pairing. So fast a quench leaves more disorder than a real glass has, and the composition may really crystallise or unmix. VASP then calculated the cells in r²SCAN+rVV10 at one k-point, without spin. A cell counts as relaxed if no force is over 0.15 eV/Å. A learned potential proposes how the ions follow a strain or a field, and directions in which it slides are pinned. That can leave one cell's modulus a fifth too high. The moduli are Voigt's averages, an upper bound. Neighbours are counted within 1.32 times the cation's usual distance to its three nearest anions, and their means are over the cations. The mean bond length averages each kind of bond's median. The formation energy is from the elements' crystals and molecules, whose runs had their own cutoff and k-meshes, with no correction. The electrons' responses are plain r²SCAN's. The spectrum is of independent electrons on a finer mesh, with the empty bands raised by HSE06's shift. Tauc's line is fitted where α is 30,000 to 200,000 per cm, and no gap is given where it ends well below the cells' lowest transitions. The index is at 633 nm, from ε∞ in a finite field, with that spectrum's dispersion.", "check_against_measurements": {"summary": "Against measurements on dense films and bulk glasses of oxides and oxynitrides, this method's mean error, and its root-mean-square error in a change, were: density 1% low and 5% (45 cases); Young's modulus 18% low and 21% (29 cases); index 1% high and 3% (34 cases); dielectric constant κ 3% low and 37% (76 cases); Tauc gap 13% low and 23% (31 cases, and 1 with no value). Over amorphous materials of all sorts, they were 1% high and 2% for 50 bond lengths, and 1% high and 13% for 53 coordination numbers. No formation energy or thermal conductivity was compared.", "properties": {"density": {"bar": "met", "least_change_taken_as_resolved": "12%"}, "Young's modulus": {"bar": "missed, with an error in a change of 21% (23% among films), against a bar of 11% and 64% for predicting no change", "least_change_taken_as_resolved": "26%"}, "refractive index": {"bar": "missed, with an error in a change of 4.1% among films, against a bar of 3.5% and 19% for predicting no change", "least_change_taken_as_resolved": "7%"}, "dielectric constant κ": {"bar": "missed, with an error in a change of 37% (45% among films), against a bar of 15% and 90% for predicting no change", "least_change_taken_as_resolved": "57%"}, "Tauc gap": {"bar": "missed, with an error in a change of 23%, against a bar of 9% and 39% for predicting no change", "least_change_taken_as_resolved": "26%"}, "mean bond length": {"bar": "missed, with an error in a change of 2.7% among films, against a bar of 2% and 22% for predicting no change", "least_change_taken_as_resolved": "4%"}, "mean coordination number": {"bar": "missed, with an error in a change of 13% (15% among films), against a bar of 10% and 69% for predicting no change", "least_change_taken_as_resolved": "17%"}}}, "atoms_in_the_cell": {"Al": 9, "B": 11, "O": 62, "Si": 9, "Ti": 7}, "density_g_per_cm3": 2.688, "youngs_modulus_gpa": 71.538, "mean_coordination": 4.028, "mean_bond_length_angstrom": 1.68, "formation_energy_ev_per_atom": -2.934, "bulk_modulus_gpa": 43.348, "shear_modulus_gpa": 29.2, "failures": [], "structure_from_the_learned_potential": {"cubic_cell_side_angstrom": 10.635, "positions_angstrom": {"Al": [[4.666, 1.128, 7.856], [4.471, 2.548, 2.055], [5.81, 9.122, 2.824], [9.246, 8.074, 10.281], [4.815, 8.763, 9.138], [9.202, 3.001, 2.535], [4.953, 9.784, 5.995], [8.285, 8.135, 2.36], [6.261, 4.296, 8.345]], "B": [[5.586, 1.642, 10.562], [9.757, 5.31, 7.086], [0.633, 10.057, 6.507], [4.003, 4.861, 1.462], [9.579, 1.877, 7.544], [3.899, 7.239, 5.307], [0.525, 8.393, 2.194], [0.447, 10.143, 3.992], [1.178, 7.157, 9.036], [8.957, 4.137, 9.342], [7.605, 2.598, 6.314]], "O": [[0.172, 2.981, 1.762], [8.797, 1.131, 8.387], [6.128, 5.447, 0.59], [1.141, 5.179, 0.813], [1.522, 7.008, 7.75], [0.496, 0.701, 3.364], [8.097, 9.9, 6.38], [3.509, 6.106, 6.087], [3.837, 8.521, 5.687], [8.979, 2.468, 6.474], [9.201, 4.562, 8.113], [4.531, 4.542, 8.531], [3.795, 3.871, 0.559], [6.836, 5.891, 8.124], [9.82, 3.522, 4.069], [4.366, 9.569, 2.072], [2.094, 10.62, 1.173], [5.282, 1.692, 3.373], [2.037, 4.797, 4.079], [3.74, 9.76, 10.022], [8.116, 7.177, 0.692], [2.112, 4.515, 8.76], [9.009, 9.833, 10.158], [1.706, 2.583, 10.541], [5.12, 2.088, 9.274], [0.295, 1.94, 7.771], [0.059, 9.99, 5.3], [8.664, 1.506, 1.77], [1.522, 7.666, 1.658], [10.545, 9.662, 7.613], [8.458, 8.264, 4.097], [4.314, 6.775, 4.091], [5.144, 10.011, 7.792], [6.76, 3.031, 7.28], [4.42, 1.21, 0.771], [1.834, 0.065, 6.702], [3.03, 1.928, 7.93], [2.306, 6.957, 9.881], [4.535, 4.362, 2.647], [4.671, 3.567, 5.195], [0.168, 4.859, 6.381], [6.145, 9.475, 4.607], [8.114, 4.186, 1.844], [7.373, 9.694, 2.068], [4.873, 1.009, 5.99], [6.04, 2.797, 0.848], [6.404, 7.482, 2.349], [6.592, 0.663, 10.464], [3.558, 6.134, 1.361], [9.908, 8.43, 1.612], [1.679, 2.52, 5.645], [2.793, 2.265, 2.644], [8.209, 8.12, 8.589], [4.326, 7.377, 8.24], [9.907, 3.822, 10.21], [6.909, 7.687, 6.256], [10.618, 7.324, 9.612], [9.112, 6.457, 6.766], [7.595, 3.952, 9.756], [0.775, 8.976, 3.379], [7.074, 2.256, 5.108], [5.823, 8.054, 10.385]], "Si": [[0.656, 3.709, 0.386], [3.656, 10.343, 0.859], [7.564, 8.825, 5.285], [6.465, 7.033, 0.755], [1.697, 1.668, 6.992], [7.022, 4.085, 0.716], [2.088, 6.481, 0.78], [5.451, 2.171, 4.872], [7.742, 6.992, 7.477]], "Ti": [[0.666, 3.889, 4.952], [8.028, 0.216, 0.783], [3.224, 3.373, 9.389], [3.784, 4.979, 4.377], [1.445, 1.485, 1.957], [8.864, 9.951, 8.096], [3.198, 6.091, 7.97]]}}, "structure_relaxed_by_dft": {"cubic_cell_side_angstrom": 10.624, "positions_angstrom": {"Al": [[4.677, 1.142, 7.835], [4.459, 2.548, 2.043], [5.797, 9.116, 2.828], [9.26, 8.063, 10.302], [4.804, 8.762, 9.126], [9.194, 2.99, 2.534], [4.931, 9.773, 5.99], [8.272, 8.121, 2.366], [6.255, 4.282, 8.342]], "B": [[5.572, 1.633, 10.55], [9.762, 5.305, 7.075], [0.626, 10.036, 6.513], [4.018, 4.864, 1.454], [9.582, 1.876, 7.546], [3.887, 7.225, 5.296], [0.532, 8.398, 2.192], [0.438, 10.159, 3.993], [1.172, 7.143, 9.016], [8.956, 4.138, 9.329], [7.6, 2.583, 6.301]], "O": [[0.173, 2.995, 1.766], [8.812, 1.129, 8.406], [6.118, 5.431, 0.592], [1.171, 5.178, 0.823], [1.521, 6.988, 7.73], [0.465, 0.734, 3.368], [8.084, 9.902, 6.391], [3.498, 6.089, 6.077], [3.818, 8.511, 5.676], [8.969, 2.438, 6.466], [9.211, 4.538, 8.094], [4.525, 4.544, 8.527], [3.798, 3.871, 0.553], [6.847, 5.87, 8.123], [9.807, 3.51, 4.07], [4.352, 9.562, 2.073], [2.071, 10.61, 1.182], [5.262, 1.679, 3.357], [2.029, 4.792, 4.045], [3.719, 9.744, 10.013], [8.1, 7.171, 0.692], [2.106, 4.516, 8.748], [9.015, 9.821, 10.166], [1.708, 2.586, 10.526], [5.118, 2.094, 9.262], [0.312, 1.956, 7.769], [0.053, 10.002, 5.303], [8.658, 1.507, 1.747], [1.534, 7.673, 1.653], [10.529, 9.628, 7.616], [8.446, 8.264, 4.098], [4.317, 6.751, 4.085], [5.134, 10.007, 7.785], [6.749, 3.019, 7.269], [4.396, 1.209, 0.761], [1.833, 0.056, 6.712], [3.042, 1.938, 7.911], [2.311, 6.96, 9.864], [4.541, 4.355, 2.642], [4.665, 3.56, 5.193], [0.181, 4.853, 6.357], [6.127, 9.465, 4.611], [8.11, 4.179, 1.847], [7.359, 9.687, 2.068], [4.869, 1.006, 5.978], [6.034, 2.781, 0.85], [6.389, 7.476, 2.35], [6.569, 0.64, 10.448], [3.58, 6.143, 1.349], [9.898, 8.416, 1.612], [1.688, 2.506, 5.627], [2.784, 2.274, 2.642], [8.195, 8.122, 8.601], [4.324, 7.378, 8.218], [9.906, 3.851, 10.209], [6.904, 7.681, 6.26], [10.601, 7.291, 9.603], [9.121, 6.464, 6.781], [7.592, 3.944, 9.747], [0.78, 9.0, 3.368], [7.064, 2.247, 5.088], [5.805, 8.036, 10.365]], "Si": [[0.661, 3.717, 0.389], [3.634, 10.333, 0.861], [7.553, 8.826, 5.29], [6.448, 7.021, 0.755], [1.704, 1.663, 6.986], [7.018, 4.07, 0.717], [2.105, 6.489, 0.777], [5.438, 2.163, 4.856], [7.739, 6.991, 7.484]], "Ti": [[0.676, 3.882, 4.932], [8.011, 0.208, 0.775], [3.218, 3.368, 9.382], [3.777, 4.962, 4.366], [1.431, 1.489, 1.964], [8.852, 9.941, 8.105], [3.207, 6.082, 7.956]]}}, "run_times": ["melt and quench on the learned potential PET-MAD-S 1.6 (with VASP's single points, to correct its pressure), 6 runs (98 to 101 atoms): 7,156 to 10,309 s each on 4 vCPUs (AMD EPYC).", "r²SCAN+rVV10 relaxation in VASP, 6 runs (98 to 101 atoms): 314 to 745 s each on 16 vCPUs (AMD EPYC, Intel Xeon).", "r²SCAN response to a field in VASP, 4 runs (98 to 101 atoms): 777 to 1,940 s each on 16 vCPUs (AMD EPYC, Intel Xeon).", "r²SCAN response to a field in VASP (again, by damped steps, as the Born charges had missed their sum rule), 2 runs (101 atoms): 2,060 to 3,697 s each on 16 vCPUs (AMD EPYC).", "r²SCAN+rVV10 force constants in VASP, 4 runs (98 to 101 atoms): 581 to 1,101 s each on 16 vCPUs (AMD EPYC, Intel Xeon).", "r²SCAN+rVV10 elastic constants in VASP, 6 runs (98 to 101 atoms): 704 to 1,762 s each on 16 vCPUs (AMD EPYC, Intel Xeon).", "HSE06 levels in VASP, 4 runs (98 to 101 atoms): 154 to 353 s each on 16 vCPUs (AMD EPYC, Intel Xeon).", "r²SCAN optical spectrum in VASP, 4 runs (98 to 101 atoms): 406 to 895 s each on 16 vCPUs (AMD EPYC, Intel Xeon)."]}